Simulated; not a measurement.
{"material": "amorphous Si₀.₈Nd₀.₂O₁.₉ on GaN", "family": "amorphous insulators on GaN and silicon carbide", "design": {"channel": "GaN", "host": "Si", "guest": "Nd", "share": 0.2, "nitrogen": 0}, "what": "one periodic stack of amorphous Si₀.₈Nd₀.₂O₁.₉ and GaN(0001), with two interfaces", "formula": "Ga120Nd8H18N120O85Si32", "method": "Quenched from the melt with the learned potential PET-MAD, and partly relaxed in r²SCAN (our DFT code) with the channel's inner planes held. The barriers use this stack's line-up, HSE06 edges for the channel, and dielectric-dependent PBE0 edges for the vibrating glass. The channel is two mirrored halves, whose backs are capped with hydrogen and face each other across a gap.", "check_against_measurements": {"summary": "Barriers for holes were compared with 18 photoemission values from three groups, mostly of simple oxides on GaN. A change of insulator within one group's values was 0.63 eV off, against 1.03 eV for predicting no change, but among the metal oxides alone it was hardly better than predicting no change. Barriers for electrons failed the same check (1.6 eV off, no better than no change), and oxynitrides, the interface's own dipole and the other properties are unchecked.", "properties": {"barrier for holes": {"bar": "missed, with an error in a change of 0.63 eV, where 0.5 was allowed and predicting no change gives 1.03", "least_change_taken_as_resolved": "0.65 eV"}}, "failed": {"barrier for electrons": "an error in a change of 1.63 eV, against a bar of 0.50 and 1.60 for predicting no change"}}, "known_limit": "Against 12 measured cases on GaN and SiC, ten of this method's conduction edges were within about 0.8 eV, as often high as low. MgO's was about 3 eV too low, and that of an oxide of Al and Ti 1.5 eV too high. So a change in the barrier for electrons between insulators was no better than predicting none. Where our DFT code holds a lanthanide's 4f shell in the core, it uses pslibrary's PAW files with an added f projector. That projector was set by agreement with VASP, so a repeat in VASP isn't wholly independent.", "caveats": ["The learned potential treated Nd as La. DFT has Nd with its 4f shell in the core, so the edges leave out any 4f levels.", "By our own rule, a cell is partly crystallised if its cations' strongest Bragg peak is over half a perfect crystal's. Glassy ones have 0.15 to 0.4 of it, and some lie between.", "The hybrid's gaps of these glasses can miss those of real films by about 2 eV either way. Silica's is 9.9 eV against a measured 8.9 (Afanas'ev and Stesmans, 2000), and MgO's barriers on GaN are 2.3 eV for holes and 0.1 for electrons, against a measured 1.2 and 2.8 (Supardan and colleagues, 2019)."], "against_photoemission": "This very pair wasn't compared. In the check's SiO₂ on GaN, the barrier for holes is within 0.1 eV of the median of 2 series of measurements (whose values span 1.2 eV). This design may miss by another amount.", "quench_ps": 13.8, "partly_crystallised": false, "strongest_bragg_peak_of_the_cations": 0.21, "barriers_ev": {"electrons": 4.058, "holes": 0.731}, "r2scan_gap_at_one_k_point_ev": 1.046, "largest_force_left_ev_angstrom": 0.129, "structure_from_learned_potential": {"lattice_angstrom": [[9.567, 5.524, 0.0], [-9.567, 5.524, 0.0], [0.0, 0.0, 48.148]], "sites_fractional": [["Ga", 0.0013, 0.5, 0.583], ["Ga", 0.1686, 0.8321, 0.5858], ["Ga", 0.0041, 0.9981, 0.5795], ["Ga", 0.1729, 0.3328, 0.5791], ["Ga", 0.3354, 0.6671, 0.5753], ["Ga", 0.3369, 0.1652, 0.5854], ["Ga", 0.5016, 0.4973, 0.5825], ["Ga", 0.6743, 0.8371, 0.5835], ["Ga", 0.5025, 0.0012, 0.5834], ["Ga", 0.6658, 0.332, 0.5823], ["Ga", 0.8303, 0.6685, 0.5855], ["Ga", 0.8414, 0.1693, 0.5814], ["N", 0.1675, 0.6663, 0.5695], ["N", 0.3332, 0.9968, 0.5701], ["N", 0.1737, 0.164, 0.568], ["N", 0.3372, 0.502, 0.5681], ["N", 0.5047, 0.8349, 0.5703], ["N", 0.4984, 0.3307, 0.5689], ["N", 0.6655, 0.667, 0.5696], ["N", 0.8377, 0.0031, 0.5686], ["N", 0.6735, 0.1662, 0.5694], ["N", 0.8344, 0.5027, 0.5711], ["N", 0.0002, 0.8282, 0.5701], ["N", 0.0042, 0.3358, 0.5685], ["Ga", 0.1648, 0.6671, 0.5284], ["Ga", 0.3325, 0.9999, 0.5298], ["Ga", 0.1688, 0.1656, 0.5282], ["Ga", 0.3344, 0.4991, 0.5274], ["Ga", 0.503, 0.8361, 0.5284], ["Ga", 0.4987, 0.3319, 0.529], ["Ga", 0.6669, 0.6665, 0.5293], ["Ga", 0.8339, 0.0007, 0.5283], ["Ga", 0.6676, 0.1668, 0.5289], ["Ga", 0.8328, 0.5008, 0.5297], ["Ga", 0.9998, 0.8314, 0.5294], ["Ga", 0.9999, 0.3336, 0.5283], ["N", 0.0, 0.5, 0.5155], ["N", 0.1667, 0.8333, 0.5155], ["N", 0.0, 0.0, 0.5155], ["N", 0.1667, 0.3333, 0.5155], ["N", 0.3333, 0.6667, 0.5155], ["N", 0.3333, 0.1667, 0.5155], ["N", 0.5, 0.5, 0.5155], ["N", 0.6667, 0.8333, 0.5155], ["N", 0.5, 0.0, 0.5155], ["N", 0.6667, 0.3333, 0.5155], ["N", 0.8333, 0.6667, 0.5155], ["N", 0.8333, 0.1667, 0.5155], ["Ga", 0.0, 0.5, 0.4749], ["Ga", 0.1667, 0.8333, 0.4749], ["Ga", 0.0, 0.0, 0.4749], ["Ga", 0.1667, 0.3333, 0.4749], ["Ga", 0.3333, 0.6667, 0.4749], ["Ga", 0.3333, 0.1667, 0.4749], ["Ga", 0.5, 0.5, 0.4749], ["Ga", 0.6667, 0.8333, 0.4749], ["Ga", 0.5, 0.0, 0.4749], ["Ga", 0.6667, 0.3333, 0.4749], ["Ga", 0.8333, 0.6667, 0.4749], ["Ga", 0.8333, 0.1667, 0.4749], ["N", 0.1667, 0.6667, 0.4616], ["N", 0.3333, 1.0, 0.4616], ["N", 0.1667, 0.1667, 0.4616], ["N", 0.3333, 0.5, 0.4616], ["N", 0.5, 0.8333, 0.4616], ["N", 0.5, 0.3333, 0.4616], ["N", 0.6667, 0.6667, 0.4616], ["N", 0.8333, 1.0, 0.4616], ["N", 0.6667, 0.1667, 0.4616], ["N", 0.8333, 0.5, 0.4616], ["N", 0.0, 0.8333, 0.4616], ["N", 1.0, 0.3333, 0.4616], ["Ga", 0.1667, 0.6667, 0.4209], ["Ga", 0.3333, 1.0, 0.4209], ["Ga", 0.1667, 0.1667, 0.4209], ["Ga", 0.3333, 0.5, 0.4209], ["Ga", 0.5, 0.8333, 0.4209], ["Ga", 0.5, 0.3333, 0.4209], ["Ga", 0.6667, 0.6667, 0.4209], ["Ga", 0.8333, 1.0, 0.4209], ["Ga", 0.6667, 0.1667, 0.4209], ["Ga", 0.8333, 0.5, 0.4209], ["Ga", 0.0, 0.8333, 0.4209], ["Ga", 1.0, 0.3333, 0.4209], ["N", 0.0, 0.5, 0.4076], ["N", 0.1667, 0.8333, 0.4076], ["N", 0.0, 0.0, 0.4076], ["N", 0.1667, 0.3333, 0.4076], ["N", 0.3333, 0.6667, 0.4076], ["N", 0.3333, 0.1667, 0.4076], ["N", 0.5, 0.5, 0.4076], ["N", 0.6667, 0.8333, 0.4076], ["N", 0.5, 0.0, 0.4076], ["N", 0.6667, 0.3333, 0.4076], ["N", 0.8333, 0.6667, 0.4076], ["N", 0.8333, 0.1667, 0.4076], ["Ga", 0.0, 0.5, 0.367], ["Ga", 0.1667, 0.8333, 0.367], ["Ga", 0.0, 0.0, 0.367], ["Ga", 0.1667, 0.3333, 0.367], ["Ga", 0.3333, 0.6667, 0.367], ["Ga", 0.3333, 0.1667, 0.367], ["Ga", 0.5, 0.5, 0.367], ["Ga", 0.6667, 0.8333, 0.367], ["Ga", 0.5, 0.0, 0.367], ["Ga", 0.6667, 0.3333, 0.367], ["Ga", 0.8333, 0.6667, 0.367], ["Ga", 0.8333, 0.1667, 0.367], ["N", 0.1667, 0.6667, 0.3537], ["N", 0.3333, 1.0, 0.3537], ["N", 0.1667, 0.1667, 0.3537], ["N", 0.3333, 0.5, 0.3537], ["N", 0.5, 0.8333, 0.3537], ["N", 0.5, 0.3333, 0.3537], ["N", 0.6667, 0.6667, 0.3537], ["N", 0.8333, 1.0, 0.3537], ["N", 0.6667, 0.1667, 0.3537], ["N", 0.8333, 0.5, 0.3537], ["N", 0.0, 0.8333, 0.3537], ["N", 1.0, 0.3333, 0.3537], ["H", 0.3333, 1.0, 0.3325], ["H", 0.1667, 0.1667, 0.3325], ["H", 0.3333, 0.5, 0.3325], ["H", 0.5, 0.8333, 0.3325], ["H", 0.6667, 0.6667, 0.3325], ["H", 0.6667, 0.1667, 0.3325], ["H", 0.8333, 0.5, 0.3325], ["H", 0.0, 0.8333, 0.3325], ["H", 1.0, 0.3333, 0.3325], ["Ga", 0.9994, 0.4954, 0.0062], ["Ga", 0.1648, 0.8274, 0.9966], ["Ga", 0.9979, 0.9948, 0.0004], ["Ga", 0.165, 0.3292, 0.0011], ["Ga", 0.3315, 0.6635, 0.0014], ["Ga", 0.3265, 0.1591, 0.0001], ["Ga", 0.4984, 0.4986, 0.0058], ["Ga", 0.666, 0.8303, 0.9988], ["Ga", 0.4949, 0.9885, 0.9994], ["Ga", 0.6569, 0.3182, 0.0001], ["Ga", 0.835, 0.664, 0.0016], ["Ga", 0.8277, 0.1621, 0.9991], ["N", 0.1642, 0.6615, 0.0142], ["N", 0.3322, 0.9954, 0.0125], ["N", 0.1628, 0.1623, 0.0134], ["N", 0.3318, 0.4957, 0.0147], ["N", 0.4998, 0.827, 0.0135], ["N", 0.4982, 0.3298, 0.0123], ["N", 0.6658, 0.663, 0.0141], ["N", 0.8315, 0.9989, 0.0129], ["N", 0.66, 0.159, 0.0137], ["N", 0.826, 0.4885, 0.0116], ["N", 0.003, 0.8306, 0.014], ["N", 0.9952, 0.3264, 0.0136], ["Ga", 0.1678, 0.6684, 0.0547], ["Ga", 0.3331, 0.9985, 0.0532], ["Ga", 0.1658, 0.1654, 0.054], ["Ga", 0.3323, 0.4999, 0.0551], ["Ga", 0.5009, 0.8333, 0.0539], ["Ga", 0.4995, 0.3316, 0.0545], ["Ga", 0.6675, 0.6681, 0.0547], ["Ga", 0.8332, 0.9999, 0.0536], ["Ga", 0.6657, 0.1649, 0.0541], ["Ga", 0.8315, 0.4988, 0.0545], ["Ga", 0.0023, 0.8342, 0.0539], ["Ga", 0.999, 0.3307, 0.0547], ["N", 0.0, 0.5, 0.0672], ["N", 0.1667, 0.8333, 0.0672], ["N", 0.0, 0.0, 0.0672], ["N", 0.1667, 0.3333, 0.0672], ["N", 0.3333, 0.6667, 0.0672], ["N", 0.3333, 0.1667, 0.0672], ["N", 0.5, 0.5, 0.0672], ["N", 0.6667, 0.8333, 0.0672], ["N", 0.5, 0.0, 0.0672], ["N", 0.6667, 0.3333, 0.0672], ["N", 0.8333, 0.6667, 0.0672], ["N", 0.8333, 0.1667, 0.0672], ["Ga", 0.0, 0.5, 0.1079], ["Ga", 0.1667, 0.8333, 0.1079], ["Ga", 0.0, 0.0, 0.1079], ["Ga", 0.1667, 0.3333, 0.1079], ["Ga", 0.3333, 0.6667, 0.1079], ["Ga", 0.3333, 0.1667, 0.1079], ["Ga", 0.5, 0.5, 0.1079], ["Ga", 0.6667, 0.8333, 0.1079], ["Ga", 0.5, 0.0, 0.1079], ["Ga", 0.6667, 0.3333, 0.1079], ["Ga", 0.8333, 0.6667, 0.1079], ["Ga", 0.8333, 0.1667, 0.1079], ["N", 0.1667, 0.6667, 0.1212], ["N", 0.3333, 1.0, 0.1212], ["N", 0.1667, 0.1667, 0.1212], ["N", 0.3333, 0.5, 0.1212], ["N", 0.5, 0.8333, 0.1212], ["N", 0.5, 0.3333, 0.1212], ["N", 0.6667, 0.6667, 0.1212], ["N", 0.8333, 1.0, 0.1212], ["N", 0.6667, 0.1667, 0.1212], ["N", 0.8333, 0.5, 0.1212], ["N", 0.0, 0.8333, 0.1212], ["N", 1.0, 0.3333, 0.1212], ["Ga", 0.1667, 0.6667, 0.1618], ["Ga", 0.3333, 1.0, 0.1618], ["Ga", 0.1667, 0.1667, 0.1618], ["Ga", 0.3333, 0.5, 0.1618], ["Ga", 0.5, 0.8333, 0.1618], ["Ga", 0.5, 0.3333, 0.1618], ["Ga", 0.6667, 0.6667, 0.1618], ["Ga", 0.8333, 1.0, 0.1618], ["Ga", 0.6667, 0.1667, 0.1618], ["Ga", 0.8333, 0.5, 0.1618], ["Ga", 0.0, 0.8333, 0.1618], ["Ga", 1.0, 0.3333, 0.1618], ["N", 0.0, 0.5, 0.1751], ["N", 0.1667, 0.8333, 0.1751], ["N", 0.0, 0.0, 0.1751], ["N", 0.1667, 0.3333, 0.1751], ["N", 0.3333, 0.6667, 0.1751], ["N", 0.3333, 0.1667, 0.1751], ["N", 0.5, 0.5, 0.1751], ["N", 0.6667, 0.8333, 0.1751], ["N", 0.5, 0.0, 0.1751], ["N", 0.6667, 0.3333, 0.1751], ["N", 0.8333, 0.6667, 0.1751], ["N", 0.8333, 0.1667, 0.1751], ["Ga", 0.0, 0.5, 0.2158], ["Ga", 0.1667, 0.8333, 0.2158], ["Ga", 0.0, 0.0, 0.2158], ["Ga", 0.1667, 0.3333, 0.2158], ["Ga", 0.3333, 0.6667, 0.2158], ["Ga", 0.3333, 0.1667, 0.2158], ["Ga", 0.5, 0.5, 0.2158], ["Ga", 0.6667, 0.8333, 0.2158], ["Ga", 0.5, 0.0, 0.2158], ["Ga", 0.6667, 0.3333, 0.2158], ["Ga", 0.8333, 0.6667, 0.2158], ["Ga", 0.8333, 0.1667, 0.2158], ["N", 0.1667, 0.6667, 0.2291], ["N", 0.3333, 1.0, 0.2291], ["N", 0.1667, 0.1667, 0.2291], ["N", 0.3333, 0.5, 0.2291], ["N", 0.5, 0.8333, 0.2291], ["N", 0.5, 0.3333, 0.2291], ["N", 0.6667, 0.6667, 0.2291], ["N", 0.8333, 1.0, 0.2291], ["N", 0.6667, 0.1667, 0.2291], ["N", 0.8333, 0.5, 0.2291], ["N", 0.0, 0.8333, 0.2291], ["N", 1.0, 0.3333, 0.2291], ["H", 0.3333, 1.0, 0.2502], ["H", 0.1667, 0.1667, 0.2502], ["H", 0.3333, 0.5, 0.2502], ["H", 0.5, 0.8333, 0.2502], ["H", 0.6667, 0.6667, 0.2502], ["H", 0.6667, 0.1667, 0.2502], ["H", 0.8333, 0.5, 0.2502], ["H", 0.0, 0.8333, 0.2502], ["H", 1.0, 0.3333, 0.2502], ["Si", 0.427, 0.1783, 0.939], ["Nd", 0.027, 0.3163, 0.7967], ["O", 0.2246, 0.8776, 0.7239], ["O", 0.7185, 0.8961, 0.6987], ["O", 0.9929, 0.5889, 0.8432], ["O", 0.0844, 0.1663, 0.6618], ["O", 0.6708, 0.8163, 0.7871], ["O", 0.5182, 0.4018, 0.7205], ["O", 0.5322, 0.9759, 0.9621], ["O", 0.0164, 0.0311, 0.8753], ["Si", 0.8859, 0.5407, 0.8159], ["Si", 0.6509, 0.12, 0.9473], ["O", 0.5412, 0.3784, 0.8464], ["O", 0.2074, 0.5251, 0.9214], ["O", 0.6699, 0.0302, 0.8148], ["O", 0.2263, 0.5938, 0.7105], ["O", 0.2024, 0.4582, 0.8684], ["O", 0.4214, 0.4872, 0.944], ["O", 0.5802, 0.6739, 0.6544], ["Si", 0.7767, 0.6815, 0.8997], ["O", 0.5507, 0.1737, 0.6652], ["Nd", 0.2723, 0.6746, 0.8417], ["O", 0.3506, 0.0375, 0.9219], ["O", 0.982, 0.5313, 0.79], ["O", 0.8455, 0.8299, 0.6669], ["O", 0.309, 0.9239, 0.6734], ["Si", 0.7024, 0.2543, 0.6801], ["O", 0.9187, 0.2038, 0.6233], ["O", 0.4581, 0.7452, 0.894], ["Si", 0.6525, 0.9874, 0.7113], ["Si", 0.2798, 0.4985, 0.948], ["O", 0.802, 0.6865, 0.6225], ["O", 0.7258, 0.3896, 0.6977], ["O", 0.2834, 0.2358, 0.6913], ["O", 0.7039, 0.8207, 0.9623], ["O", 0.1547, 0.7198, 0.8851], ["Nd", 0.1134, 0.9281, 0.6547], ["O", 0.8113, 0.0965, 0.8764], ["O", 0.0075, 0.4305, 0.7438], ["O", 0.4235, 0.128, 0.7151], ["Si", 0.302, 0.3422, 0.7693], ["O", 0.3909, 0.8756, 0.8178], ["O", 0.7167, 0.8729, 0.6202], ["O", 0.0187, 0.0223, 0.6179], ["O", 0.0545, 0.6995, 0.6852], ["Si", 0.1106, 0.4147, 0.8957], ["O", 0.4505, 0.2996, 0.9171], ["O", 0.6879, 0.9956, 0.7443], ["Si", 0.6411, 0.4737, 0.697], ["O", 0.8239, 0.9348, 0.8365], ["O", 0.2991, 0.232, 0.7466], ["O", 0.1518, 0.8044, 0.623], ["Si", 0.5075, 0.1561, 0.6323], ["O", 0.2005, 0.2543, 0.7944], ["O", 0.7674, 0.3803, 0.8227], ["O", 0.8692, 0.0397, 0.7829], ["O", 0.9808, 0.9701, 0.9621], ["Si", 0.9619, 0.3554, 0.6411], ["Si", 0.6248, 0.2985, 0.8418], ["Nd", 0.3181, 0.806, 0.9236], ["O", 0.584, 0.2273, 0.9555], ["O", 0.7237, 0.1449, 0.6991], ["Nd", 0.6775, 0.5836, 0.7691], ["O", 0.4484, 0.5007, 0.8893], ["O", 0.465, 0.4697, 0.6189], ["O", 0.7261, 0.6375, 0.7059], ["Si", 0.9991, 0.5965, 0.8779], ["O", 0.63, 0.2987, 0.6186], ["O", 0.8233, 0.3175, 0.6573], ["Si", 0.7368, 0.7669, 0.6403], ["O", 0.6661, 0.5593, 0.9206], ["O", 0.8778, 0.6301, 0.8873], ["O", 0.6831, 0.2576, 0.8704], ["O", 0.5095, 0.0181, 0.6208], ["O", 0.6463, 0.0988, 0.9144], ["O", 0.353, 0.1386, 0.624], ["Si", 0.7608, 0.9213, 0.7602], ["Si", 0.8429, 0.8188, 0.9526], ["O", 0.323, 0.1786, 0.9628], ["Si", 0.6762, 0.114, 0.8807], ["Nd", 0.2219, 0.6624, 0.6665], ["Si", 0.9206, 0.0722, 0.8569], ["O", 0.0058, 0.2063, 0.8376], ["O", 0.9841, 0.8637, 0.7085], ["Si", 0.7553, 0.9506, 0.8089], ["O", 0.4716, 0.6402, 0.8445], ["O", 0.4526, 0.4456, 0.7829], ["Si", 0.8126, 0.8128, 0.7026], ["O", 0.8468, 0.6847, 0.9647], ["O", 0.9824, 0.4519, 0.8916], ["Si", 0.3769, 0.2458, 0.7177], ["O", 0.3334, 0.4586, 0.667], ["O", 0.801, 0.1868, 0.9623], ["O", 0.5453, 0.9916, 0.8632], ["O", 0.1909, 0.8055, 0.9613], ["Si", 0.4993, 0.4633, 0.9173], ["O", 0.8699, 0.8222, 0.9192], ["O", 0.1681, 0.3604, 0.9644], ["O", 0.7694, 0.4477, 0.7568], ["Si", 0.3643, 0.9676, 0.7048], ["Si", 0.5246, 0.0073, 0.8293], ["Si", 0.1535, 0.4536, 0.7284], ["Si", 0.0625, 0.7717, 0.715], ["Si", 0.9342, 0.5172, 0.7564], ["O", 0.6878, 0.7209, 0.8792], ["Si", 0.1913, 0.3142, 0.6793], ["O", 0.1234, 0.3218, 0.709], ["O", 0.4837, 0.9211, 0.7088], ["O", 0.9954, 0.6686, 0.7414], ["Si", 0.5187, 0.6645, 0.8765], ["O", 0.0752, 0.2651, 0.9084], ["O", 0.8222, 0.6343, 0.8063], ["Nd", 0.3366, 0.3908, 0.8357], ["O", 0.2143, 0.4937, 0.8137], ["O", 0.0141, 0.4878, 0.6208], ["O", 0.0903, 0.3962, 0.6619], ["O", 0.5673, 0.4434, 0.6671], ["Nd", 0.1055, 0.0854, 0.9162], ["O", 0.524, 0.1518, 0.8257], ["O", 0.7955, 0.8249, 0.7408], ["O", 0.2354, 0.4339, 0.7551], ["Si", 0.0524, 0.1731, 0.6293], ["O", 0.336, 0.6462, 0.9642], ["O", 0.182, 0.3064, 0.616], ["Si", 0.4813, 0.5055, 0.6509]]}, "structure_after_r2scan": {"lattice_angstrom": [[9.567, 5.524, 0.0], [-9.567, 5.524, 0.0], [0.0, 0.0, 48.148]], "sites_fractional": [["Ga", 0.9954, 0.4991, 0.5813], ["Ga", 0.168, 0.8317, 0.5856], ["Ga", 0.0048, 0.0009, 0.5815], ["Ga", 0.1734, 0.3333, 0.5798], ["Ga", 0.3352, 0.6676, 0.5756], ["Ga", 0.3374, 0.1654, 0.5857], ["Ga", 0.5011, 0.4962, 0.5832], ["Ga", 0.6736, 0.8378, 0.5841], ["Ga", 0.503, 0.0029, 0.5837], ["Ga", 0.6684, 0.3342, 0.5833], ["Ga", 0.8299, 0.6691, 0.5856], ["Ga", 0.8438, 0.1727, 0.5829], ["N", 0.1662, 0.6651, 0.5694], ["N", 0.3334, 0.997, 0.57], ["N", 0.1735, 0.1644, 0.5685], ["N", 0.338, 0.5024, 0.5685], ["N", 0.5046, 0.836, 0.5704], ["N", 0.499, 0.3308, 0.5692], ["N", 0.6645, 0.6675, 0.57], ["N", 0.8385, 0.0047, 0.5696], ["N", 0.6753, 0.168, 0.5699], ["N", 0.8298, 0.505, 0.5695], ["N", 0.9998, 0.8313, 0.5705], ["N", 0.0059, 0.3363, 0.5684], ["Ga", 0.1647, 0.6671, 0.5284], ["Ga", 0.3327, 0.0001, 0.5299], ["Ga", 0.1685, 0.1652, 0.5287], ["Ga", 0.3345, 0.4989, 0.5278], ["Ga", 0.5031, 0.8364, 0.5287], ["Ga", 0.499, 0.3319, 0.5294], ["Ga", 0.6668, 0.6664, 0.5297], ["Ga", 0.8344, 0.0013, 0.529], ["Ga", 0.6683, 0.1675, 0.5294], ["Ga", 0.8311, 0.501, 0.5293], ["Ga", 0.9995, 0.8322, 0.5298], ["Ga", 1.0, 0.3332, 0.5284], ["N", 0.0, 0.5, 0.5155], ["N", 0.1667, 0.8333, 0.5155], ["N", 0.0, 0.0, 0.5155], ["N", 0.1667, 0.3333, 0.5155], ["N", 0.3333, 0.6667, 0.5155], ["N", 0.3333, 0.1667, 0.5155], ["N", 0.5, 0.5, 0.5155], ["N", 0.6667, 0.8333, 0.5155], ["N", 0.5, 0.0, 0.5155], ["N", 0.6667, 0.3333, 0.5155], ["N", 0.8333, 0.6667, 0.5155], ["N", 0.8333, 0.1667, 0.5155], ["Ga", 0.0, 0.5, 0.4749], ["Ga", 0.1667, 0.8333, 0.4749], ["Ga", 0.0, 0.0, 0.4749], ["Ga", 0.1667, 0.3333, 0.4749], ["Ga", 0.3333, 0.6667, 0.4749], ["Ga", 0.3333, 0.1667, 0.4749], ["Ga", 0.5, 0.5, 0.4749], ["Ga", 0.6667, 0.8333, 0.4749], ["Ga", 0.5, 0.0, 0.4749], ["Ga", 0.6667, 0.3333, 0.4749], ["Ga", 0.8333, 0.6667, 0.4749], ["Ga", 0.8333, 0.1667, 0.4749], ["N", 0.1667, 0.6667, 0.4616], ["N", 0.3333, 1.0, 0.4616], ["N", 0.1667, 0.1667, 0.4616], ["N", 0.3333, 0.5, 0.4616], ["N", 0.5, 0.8333, 0.4616], ["N", 0.5, 0.3333, 0.4616], ["N", 0.6667, 0.6667, 0.4616], ["N", 0.8333, 1.0, 0.4616], ["N", 0.6667, 0.1667, 0.4616], ["N", 0.8333, 0.5, 0.4616], ["N", 0.0, 0.8333, 0.4616], ["N", 1.0, 0.3333, 0.4616], ["Ga", 0.1667, 0.6667, 0.4209], ["Ga", 0.3333, 1.0, 0.4209], ["Ga", 0.1667, 0.1667, 0.4209], ["Ga", 0.3333, 0.5, 0.4209], ["Ga", 0.5, 0.8333, 0.4209], ["Ga", 0.5, 0.3333, 0.4209], ["Ga", 0.6667, 0.6667, 0.4209], ["Ga", 0.8333, 1.0, 0.4209], ["Ga", 0.6667, 0.1667, 0.4209], ["Ga", 0.8333, 0.5, 0.4209], ["Ga", 0.0, 0.8333, 0.4209], ["Ga", 1.0, 0.3333, 0.4209], ["N", 0.0, 0.5, 0.4076], ["N", 0.1667, 0.8333, 0.4076], ["N", 0.0, 0.0, 0.4076], ["N", 0.1667, 0.3333, 0.4076], ["N", 0.3333, 0.6667, 0.4076], ["N", 0.3333, 0.1667, 0.4076], ["N", 0.5, 0.5, 0.4076], ["N", 0.6667, 0.8333, 0.4076], ["N", 0.5, 0.0, 0.4076], ["N", 0.6667, 0.3333, 0.4076], ["N", 0.8333, 0.6667, 0.4076], ["N", 0.8333, 0.1667, 0.4076], ["Ga", 0.0, 0.5, 0.367], ["Ga", 0.1667, 0.8333, 0.367], ["Ga", 0.0, 0.0, 0.367], ["Ga", 0.1667, 0.3333, 0.367], ["Ga", 0.3333, 0.6667, 0.367], ["Ga", 0.3333, 0.1667, 0.367], ["Ga", 0.5, 0.5, 0.367], ["Ga", 0.6667, 0.8333, 0.367], ["Ga", 0.5, 0.0, 0.367], ["Ga", 0.6667, 0.3333, 0.367], ["Ga", 0.8333, 0.6667, 0.367], ["Ga", 0.8333, 0.1667, 0.367], ["N", 0.1667, 0.6667, 0.3537], ["N", 0.3333, 1.0, 0.3537], ["N", 0.1667, 0.1667, 0.3537], ["N", 0.3333, 0.5, 0.3537], ["N", 0.5, 0.8333, 0.3537], ["N", 0.5, 0.3333, 0.3537], ["N", 0.6667, 0.6667, 0.3537], ["N", 0.8333, 1.0, 0.3537], ["N", 0.6667, 0.1667, 0.3537], ["N", 0.8333, 0.5, 0.3537], ["N", 0.0, 0.8333, 0.3537], ["N", 1.0, 0.3333, 0.3537], ["H", 0.3333, 1.0, 0.3325], ["H", 0.1667, 0.1667, 0.3325], ["H", 0.3333, 0.5, 0.3325], ["H", 0.5, 0.8333, 0.3325], ["H", 0.6667, 0.6667, 0.3325], ["H", 0.6667, 0.1667, 0.3325], ["H", 0.8333, 0.5, 0.3325], ["H", 0.0, 0.8333, 0.3325], ["H", 1.0, 0.3333, 0.3325], ["Ga", 0.0003, 0.4984, 0.0048], ["Ga", 0.1644, 0.8311, 0.996], ["Ga", 0.9993, 0.0004, 0.0004], ["Ga", 0.1665, 0.3357, 0.0001], ["Ga", 0.333, 0.6689, 0.0011], ["Ga", 0.327, 0.1642, 0.9996], ["Ga", 0.4984, 0.5015, 0.0041], ["Ga", 0.6665, 0.8341, 0.9983], ["Ga", 0.4949, 0.9928, 0.9996], ["Ga", 0.656, 0.3209, 0.9986], ["Ga", 0.8363, 0.6693, 0.0008], ["Ga", 0.8271, 0.1654, 0.9991], ["N", 0.1645, 0.6645, 0.014], ["N", 0.332, 0.0, 0.0124], ["N", 0.164, 0.1685, 0.0132], ["N", 0.3336, 0.5006, 0.0145], ["N", 0.5015, 0.832, 0.0137], ["N", 0.4992, 0.3336, 0.0124], ["N", 0.6659, 0.666, 0.0135], ["N", 0.8318, 0.0025, 0.013], ["N", 0.6603, 0.1634, 0.0137], ["N", 0.8269, 0.4927, 0.0109], ["N", 0.0037, 0.8354, 0.014], ["N", 0.9955, 0.3294, 0.0134], ["Ga", 0.1675, 0.6684, 0.0543], ["Ga", 0.3329, 0.9993, 0.0529], ["Ga", 0.1659, 0.1664, 0.0537], ["Ga", 0.3328, 0.5003, 0.0547], ["Ga", 0.5013, 0.8339, 0.0538], ["Ga", 0.4999, 0.3324, 0.054], ["Ga", 0.6671, 0.6681, 0.0541], ["Ga", 0.8331, 0.0004, 0.0534], ["Ga", 0.6656, 0.1657, 0.0538], ["Ga", 0.8312, 0.4988, 0.0538], ["Ga", 0.0023, 0.8347, 0.0537], ["Ga", 0.999, 0.3312, 0.0542], ["N", 0.0, 0.5, 0.0672], ["N", 0.1667, 0.8333, 0.0672], ["N", 0.0, 0.0, 0.0672], ["N", 0.1667, 0.3333, 0.0672], ["N", 0.3333, 0.6667, 0.0672], ["N", 0.3333, 0.1667, 0.0672], ["N", 0.5, 0.5, 0.0672], ["N", 0.6667, 0.8333, 0.0672], ["N", 0.5, 0.0, 0.0672], ["N", 0.6667, 0.3333, 0.0672], ["N", 0.8333, 0.6667, 0.0672], ["N", 0.8333, 0.1667, 0.0672], ["Ga", 0.0, 0.5, 0.1079], ["Ga", 0.1667, 0.8333, 0.1079], ["Ga", 0.0, 0.0, 0.1079], ["Ga", 0.1667, 0.3333, 0.1079], ["Ga", 0.3333, 0.6667, 0.1079], ["Ga", 0.3333, 0.1667, 0.1079], ["Ga", 0.5, 0.5, 0.1079], ["Ga", 0.6667, 0.8333, 0.1079], ["Ga", 0.5, 0.0, 0.1079], ["Ga", 0.6667, 0.3333, 0.1079], ["Ga", 0.8333, 0.6667, 0.1079], ["Ga", 0.8333, 0.1667, 0.1079], ["N", 0.1667, 0.6667, 0.1212], ["N", 0.3333, 1.0, 0.1212], ["N", 0.1667, 0.1667, 0.1212], ["N", 0.3333, 0.5, 0.1212], ["N", 0.5, 0.8333, 0.1212], ["N", 0.5, 0.3333, 0.1212], ["N", 0.6667, 0.6667, 0.1212], ["N", 0.8333, 1.0, 0.1212], ["N", 0.6667, 0.1667, 0.1212], ["N", 0.8333, 0.5, 0.1212], ["N", 0.0, 0.8333, 0.1212], ["N", 1.0, 0.3333, 0.1212], ["Ga", 0.1667, 0.6667, 0.1618], ["Ga", 0.3333, 1.0, 0.1618], ["Ga", 0.1667, 0.1667, 0.1618], ["Ga", 0.3333, 0.5, 0.1618], ["Ga", 0.5, 0.8333, 0.1618], ["Ga", 0.5, 0.3333, 0.1618], ["Ga", 0.6667, 0.6667, 0.1618], ["Ga", 0.8333, 1.0, 0.1618], ["Ga", 0.6667, 0.1667, 0.1618], ["Ga", 0.8333, 0.5, 0.1618], ["Ga", 0.0, 0.8333, 0.1618], ["Ga", 1.0, 0.3333, 0.1618], ["N", 0.0, 0.5, 0.1751], ["N", 0.1667, 0.8333, 0.1751], ["N", 0.0, 0.0, 0.1751], ["N", 0.1667, 0.3333, 0.1751], ["N", 0.3333, 0.6667, 0.1751], ["N", 0.3333, 0.1667, 0.1751], ["N", 0.5, 0.5, 0.1751], ["N", 0.6667, 0.8333, 0.1751], ["N", 0.5, 0.0, 0.1751], ["N", 0.6667, 0.3333, 0.1751], ["N", 0.8333, 0.6667, 0.1751], ["N", 0.8333, 0.1667, 0.1751], ["Ga", 0.0, 0.5, 0.2158], ["Ga", 0.1667, 0.8333, 0.2158], ["Ga", 0.0, 0.0, 0.2158], ["Ga", 0.1667, 0.3333, 0.2158], ["Ga", 0.3333, 0.6667, 0.2158], ["Ga", 0.3333, 0.1667, 0.2158], ["Ga", 0.5, 0.5, 0.2158], ["Ga", 0.6667, 0.8333, 0.2158], ["Ga", 0.5, 0.0, 0.2158], ["Ga", 0.6667, 0.3333, 0.2158], ["Ga", 0.8333, 0.6667, 0.2158], ["Ga", 0.8333, 0.1667, 0.2158], ["N", 0.1667, 0.6667, 0.2291], ["N", 0.3333, 1.0, 0.2291], ["N", 0.1667, 0.1667, 0.2291], ["N", 0.3333, 0.5, 0.2291], ["N", 0.5, 0.8333, 0.2291], ["N", 0.5, 0.3333, 0.2291], ["N", 0.6667, 0.6667, 0.2291], ["N", 0.8333, 1.0, 0.2291], ["N", 0.6667, 0.1667, 0.2291], ["N", 0.8333, 0.5, 0.2291], ["N", 0.0, 0.8333, 0.2291], ["N", 1.0, 0.3333, 0.2291], ["H", 0.3333, 1.0, 0.2502], ["H", 0.1667, 0.1667, 0.2502], ["H", 0.3333, 0.5, 0.2502], ["H", 0.5, 0.8333, 0.2502], ["H", 0.6667, 0.6667, 0.2502], ["H", 0.6667, 0.1667, 0.2502], ["H", 0.8333, 0.5, 0.2502], ["H", 0.0, 0.8333, 0.2502], ["H", 1.0, 0.3333, 0.2502], ["Si", 0.4283, 0.1962, 0.9391], ["Nd", 0.0445, 0.3366, 0.7986], ["O", 0.2172, 0.8752, 0.7256], ["O", 0.7016, 0.8818, 0.6993], ["O", 0.0083, 0.6149, 0.8434], ["O", 0.0928, 0.1813, 0.6638], ["O", 0.668, 0.8204, 0.7891], ["O", 0.519, 0.3986, 0.7233], ["O", 0.5276, 0.9847, 0.9623], ["O", 0.0144, 0.0503, 0.875], ["Si", 0.8938, 0.5573, 0.8171], ["Si", 0.6474, 0.1283, 0.9478], ["O", 0.5479, 0.401, 0.8491], ["O", 0.2218, 0.5493, 0.9206], ["O", 0.6581, 0.0358, 0.8148], ["O", 0.2357, 0.5973, 0.7168], ["O", 0.2131, 0.4801, 0.8676], ["O", 0.4293, 0.5027, 0.945], ["O", 0.5737, 0.6659, 0.6551], ["Si", 0.7869, 0.7014, 0.8994], ["O", 0.547, 0.1707, 0.6659], ["Nd", 0.2739, 0.6974, 0.8405], ["O", 0.3507, 0.0537, 0.9227], ["O", 0.9824, 0.5326, 0.7916], ["O", 0.8367, 0.8234, 0.6682], ["O", 0.2922, 0.9335, 0.6749], ["Si", 0.6962, 0.2447, 0.682], ["O", 0.9274, 0.2148, 0.624], ["O", 0.487, 0.78, 0.9006], ["Si", 0.6316, 0.97, 0.7118], ["Si", 0.2888, 0.5194, 0.9476], ["O", 0.8063, 0.6936, 0.623], ["O", 0.7224, 0.3825, 0.6993], ["O", 0.2787, 0.2204, 0.6993], ["O", 0.7084, 0.8333, 0.9619], ["O", 0.1695, 0.7413, 0.8852], ["Nd", 0.0863, 0.8972, 0.6541], ["O", 0.802, 0.1019, 0.8782], ["O", 0.0054, 0.4264, 0.7464], ["O", 0.4306, 0.1228, 0.719], ["Si", 0.3116, 0.3458, 0.7741], ["O", 0.3797, 0.9002, 0.8183], ["O", 0.7081, 0.8678, 0.6211], ["O", 0.0223, 0.0303, 0.6201], ["O", 0.0485, 0.6981, 0.6869], ["Si", 0.1224, 0.4374, 0.8951], ["O", 0.4614, 0.3208, 0.9173], ["O", 0.6564, 0.9721, 0.7451], ["Si", 0.6393, 0.4677, 0.6992], ["O", 0.823, 0.9513, 0.8366], ["O", 0.3162, 0.2288, 0.7541], ["O", 0.1443, 0.7957, 0.6222], ["Si", 0.504, 0.1538, 0.6329], ["O", 0.2187, 0.2739, 0.8012], ["O", 0.7745, 0.4035, 0.8265], ["O", 0.8573, 0.049, 0.7822], ["O", 0.9858, 0.9865, 0.962], ["Si", 0.9515, 0.3691, 0.6403], ["Si", 0.6289, 0.3186, 0.8442], ["Nd", 0.326, 0.8243, 0.9237], ["O", 0.5842, 0.2392, 0.9567], ["O", 0.7054, 0.1298, 0.7014], ["Nd", 0.6874, 0.5941, 0.7695], ["O", 0.458, 0.5293, 0.8904], ["O", 0.4685, 0.4653, 0.6199], ["O", 0.7223, 0.632, 0.7081], ["Si", 0.0126, 0.6196, 0.8781], ["O", 0.6276, 0.2958, 0.6193], ["O", 0.8246, 0.2994, 0.6612], ["Si", 0.7303, 0.7632, 0.6412], ["O", 0.6762, 0.5793, 0.9206], ["O", 0.8896, 0.6518, 0.8871], ["O", 0.6817, 0.271, 0.8724], ["O", 0.5066, 0.0163, 0.6211], ["O", 0.6372, 0.1083, 0.9152], ["O", 0.3514, 0.1382, 0.624], ["Si", 0.7481, 0.9195, 0.7614], ["Si", 0.8493, 0.8345, 0.9524], ["O", 0.3265, 0.2001, 0.963], ["Si", 0.6693, 0.1239, 0.8815], ["Nd", 0.232, 0.6712, 0.6742], ["Si", 0.9134, 0.0878, 0.8574], ["O", 0.9852, 0.2242, 0.8385], ["O", 0.9752, 0.8608, 0.7099], ["Si", 0.7491, 0.9624, 0.8094], ["O", 0.4794, 0.6837, 0.848], ["O", 0.4629, 0.4676, 0.7843], ["Si", 0.8029, 0.8073, 0.7043], ["O", 0.8545, 0.701, 0.9643], ["O", 0.994, 0.4743, 0.8914], ["Si", 0.385, 0.2391, 0.7243], ["O", 0.3312, 0.4409, 0.6691], ["O", 0.7981, 0.1919, 0.9625], ["O", 0.5376, 0.0055, 0.8636], ["O", 0.1874, 0.8106, 0.9608], ["Si", 0.5087, 0.4846, 0.9176], ["O", 0.8799, 0.842, 0.9191], ["O", 0.1717, 0.3852, 0.9645], ["O", 0.7662, 0.4462, 0.7585], ["Si", 0.354, 0.9659, 0.7059], ["Si", 0.5191, 0.0256, 0.8296], ["Si", 0.1511, 0.449, 0.7312], ["Si", 0.0548, 0.7706, 0.7167], ["Si", 0.9307, 0.5147, 0.7583], ["O", 0.699, 0.7431, 0.8792], ["Si", 0.2068, 0.3013, 0.6847], ["O", 0.1181, 0.3307, 0.7075], ["O", 0.4633, 0.903, 0.7061], ["O", 0.9896, 0.6647, 0.7427], ["Si", 0.5318, 0.6987, 0.8796], ["O", 0.0868, 0.2892, 0.9084], ["O", 0.8341, 0.6514, 0.8056], ["Nd", 0.3643, 0.4388, 0.837], ["O", 0.2323, 0.5242, 0.8126], ["O", 0.9345, 0.4582, 0.6164], ["O", 0.0985, 0.4575, 0.6553], ["O", 0.5665, 0.4387, 0.6691], ["Nd", 0.0997, 0.1006, 0.9158], ["O", 0.5321, 0.1769, 0.8264], ["O", 0.7873, 0.8244, 0.7422], ["O", 0.2237, 0.4088, 0.7566], ["Si", 0.0595, 0.1843, 0.6312], ["O", 0.3473, 0.667, 0.9639], ["O", 0.1886, 0.3124, 0.6165], ["Si", 0.4798, 0.4969, 0.6521]]}, "definitions": "The barrier for holes is the channel's valence edge less the insulator's, and that for electrons is the insulator's conduction edge less the channel's. By our own rule, the glass's valence edge passes over one filled level for every 20 anions, which in oxides usually puts it 0.2 to 0.7 eV under the highest, and with nitrogen can put it further. Its conduction edge passes over up to as many empty levels that are spread over fewer than ten atoms.", "run_times": ["r²SCAN and HSE06 on the channel's crystal in our DFT code (4 atoms): 11 s on 16 vCPUs (Intel Xeon).", "melt, quench and vibrations of the glass with PET-MAD, 6 runs (116 atoms): 2,160 to 2,812 s each on 4 vCPUs (AMD EPYC).", "r²SCAN relaxation of the glass in our DFT code, 6 runs (116 atoms): 204 to 504 s each on 16 vCPUs (AMD EPYC, Intel Xeon).", "levels of the glass in our DFT code, once with HSE06 and twice with dielectric-dependent PBE0, 6 runs (116 atoms): 212 to 333 s each on 16 vCPUs (AMD EPYC).", "melt and quench of the insulator on the channel with PET-MAD, 10 runs (293 atoms): 1,162 to 1,836 s each on 16 vCPUs (AMD EPYC).", "r²SCAN relaxation of the stack in our DFT code, 10 runs (383 atoms): 676 to 1,951 s each on 16 vCPUs (Intel Xeon)."]}